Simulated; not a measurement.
{"formula": "Rb3KCaCl6", "space_group": "R-3c", "property": "electric field gradients and quadrupole couplings", "method": {"name": "r²SCAN+rVV10", "program": "dft", "known_error": "In our tests on 74 crystals, 83 quadrupole couplings of various elements lay typically 10% from the measured ones, and within 25% four times in five, though small ones can be far off."}, "notes": ["The gradients are for atoms at rest. Vzz is the tensor's principal value of largest size. A coupling is the size of eQVzz/h, for the isotope's tabulated quadrupole moment Q (Stone, IAEA, INDC(NDS)-0833, 2021).", "The remaining notes are on the crystal's structure and ground state.", "The gap of a halide in r²SCAN+rVV10 is typically 25 to 35% too narrow, by our tests."], "values": {"sites": {"Rb": {"Vzz_1e21_V_per_m2": -1.42, "asymmetry": 0.74, "isotope": "87Rb", "quadrupole_coupling_size_MHz": 4.58, "highest_NQR_line_MHz": 2.49}, "K": {"Vzz_1e21_V_per_m2": -1.72, "asymmetry": 0.0, "isotope": "39K", "quadrupole_coupling_size_MHz": 2.51, "highest_NQR_line_MHz": 1.26}, "Ca": {"Vzz_1e21_V_per_m2": -0.26, "asymmetry": 0.0, "isotope": "43Ca", "quadrupole_coupling_size_MHz": 0.256, "highest_NQR_line_MHz": 0.055}, "Cl": {"Vzz_1e21_V_per_m2": 1.51, "asymmetry": 0.56, "Vzz_axis": "at 12° to its shortest bond (to Ca)", "isotope": "35Cl", "quadrupole_coupling_size_MHz": 2.98, "highest_NQR_line_MHz": 1.56}}}, "structure": {"cell": {"a": 12.491, "c": 15.159}, "sites": [["Rb", "18e", 0.3742, 0, 0.25], ["K", "6a", 0, 0, 0.25], ["Ca", "6b", 0, 0, 0], ["Cl", "36f", 0.0271, 0.1877, 0.3942]], "relaxed_in": "r²SCAN+rVV10", "starting_structure": "a guess, made by putting other elements into another crystal's structure, and relaxing or resizing it with learned potentials"}, "ground_state": {"method": "r²SCAN+rVV10", "program": "dft", "energy_above_hull_meV_per_atom": 0, "magnetic_order": "none"}, "notes_on_the_results": {"notes": ["By Löwdin's projections, Cl's p orbital along the axis of Vzz holds 1.88 electrons, and the two across it 1.92 each on average. These counts move charge from anions to cations, so they compare only between sites with like neighbours, and to about 0.03 electron. In our tests an imbalance of under 0.2 electron followed the gradient poorly."]}, "run_times": {"this_property": ["r²SCAN+rVV10 single point with electric field gradients (22 atoms, 54 k-points): 6 s on 16 vCPUs (AMD EPYC).", "r²SCAN+rVV10 single point (22 atoms, 54 k-points): 7 s on 16 vCPUs (AMD EPYC).", "Together these used 3.5 vCPU-minutes."]}}